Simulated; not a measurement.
{"property": "capture of carriers at a defect's level", "host": "wurtzite GaN", "formula": "GaN", "space_group": "P6_3mc", "defect": "In on a site of Ga next to Zn on a site of Ga", "symbol": "In_Ga–Zn_Ga", "level": "(0/-1)", "series": ["Capture at the levels of In_Ga–Zn_Ga in wurtzite GaN", "Capture at the (0/-1) level of In_Ga in wurtzite GaN, alone and with a neighbouring defect", "Capture at the (0/-1) level of Zn_Ga in wurtzite GaN, alone and with a neighbouring defect"], "method": "Every value is calculated by DFT, and not measured, in our plane-wave PAW DFT code. Each is under its method's name: the screened hybrid HSE06; DD-r²SCAN, which is r²SCAN with a share of 1/ε∞ = 0.184 of unscreened exact exchange; the middle-range hybrid HISS; or plain r²SCAN, whose gap is too narrow. The cell has 156 sites, on r²SCAN's lattice, with one mean-value k-point and smooth cutoffs centred on 480 eV (HSE06 and HISS) and 510 eV (DD-r²SCAN and r²SCAN). Each charge's start came from a search of many sites, shapes and spins in r²SCAN and HSE06, on an earlier build. HSE06 relaxed those starts. To find two states that a downhill path joins, one charge's structure is then given the other charge and relaxed. Each method relaxed both states at those spins, and followed each along the line through the minima, with closed shells kept unpolarised. Lower electronic states were searched for at both minima's structures, and not at the other points. The points take a looser SCF tolerance than the default, which moved a test's energy by under 0.2 meV. Where the carrier leaves its orbital on the defect, the difference of the two curves is extended as a straight line. Levels have Kumagai and Oba's correction (Phys. Rev. B 89, 195205), and count from that method's own band edges. The ions beyond the cell are added, as a second vibration that a point charge displaces, to the relaxation energies, Huang–Rhys factors, light, barriers and cross-sections. Cross-sections follow Alkauskas, Yan and Van de Walle (Phys. Rev. B 90, 075202), on each method's anharmonic curves. All take HSE06's electron–phonon coupling with the bands within 26 meV of the edge, uncorrected for the cell's charge, and a point charge's Sommerfeld factor at HSE06's harmonic mean mass. That analysis is by our own code. There is no spin–orbit coupling, dispersion term, vibrational entropy or narrowing of the gap by vibrations.", "lab_check": {"result": "This kind missed most of the marks that were set before it was compared with measurements. Only its levels passed. The figures are HSE06's, mostly for Si, Ge and GaN, and no gate oxide or silicon nitride was checked.", "levels": "Passed in HSE06 and DD-r²SCAN, and missed in the other two. 55 of 57 were found, and missed by 0.13 eV on average (10% of the gap), and by up to 0.67. DD-r²SCAN's missed by 0.13, HISS's by 0.18 and r²SCAN's by 0.28. Differences within a host missed by 0.14 eV, which is 90% of their mean size, though those over 0.2 eV had the right sign in 93% of pairs. The only three in oxides (Ga₂O₃ and ZnO) were all about 0.4 eV too shallow (34 to 71% of their depth). HSE06's gaps of GaN and AlN are 8% too narrow, and the other hybrids' 5 to 16% too wide. Oxides' gaps may be further off.", "relaxation_energies": "Missed. 20 were too large by 0.17 eV on average (53% of the measured mean), as an offset and not a factor, and the other hybrids' were larger still. In GaN about 0.07 eV of that comes from how the measured ones are defined. Changes within a host were good to 28%, and those over 0.1 eV had the right sign in 96% of pairs. Ten phonon energies were 37% too low, largely as they leave out the ions beyond the cell.", "light": "Missed. All 16 energies were too low, by 0.45 eV on average (17%; DD-r²SCAN's missed by 12% and HISS's by 11%) and by up to 1.3 in ZnO, though changes over 0.2 eV within a host all had the right sign. Ten widths in GaN were within 11% on average, but their order was unreliable.", "cross_sections": "Missed badly. 30 of 44 got a value. The 16 that release under three times their relaxation energy were off by a median factor of 10, and by up to 10⁵. The other 14 were off by a median factor of about 6,000, and by up to 10¹⁰ or more, nearly all too low, as were all 7 at attractive centres.", "barriers": "Missed. The cross-sections' own had a value for only 11, which missed by 0.02 eV on average, or as much as their size. Of the 16 classical barriers on the curves, 8 were under 0.1 eV, and the rest were 0.12 to 2.3 eV. So a high barrier or a small cross-section here doesn't show that the real capture is slow."}, "known_error": "A random sample, of 69 levels of 25 defects, was repeated in HSE06 in a cell about twice as large, at one k-point. In gaps over 2 eV the levels moved by 0.3% of the gap on average, the relaxation energies by 1.5% of their mean and the barriers by 5% of theirs. In narrower gaps those were 1.3%, 7% and 27%, the last mostly in a few cases. Cross-sections typically moved under twofold, but at worst by over 10⁵ (in Ge). By the later, fuller set of those repeats, about one in nine distances between the minima, and one in seven Huang–Rhys factors, moved by 10% or more. Searching 26 crossings in all coordinates changed their barriers by about 20% of their mean, and lowered 5 by over 0.1 eV. In a small cell, VASP's HSE06 repeated 172 sums of the two relaxation energies to 0.3% of their mean in the wider gaps, and to 0.5% in the narrower. In one more it ended in another electronic state, and was 55% higher. A barrier that rests on an extended curve is rough. Searching 61 defects again, with three times the random moves, found a lower state at 7 of their 183 stable charges (4%).", "definitions": "Q is the mass-weighted distance along the straight line from the higher charge's minimum (x = 0) to the lower's (x = 1). A charge's relaxation energy is its energy at the other's structure above its own minimum. Its phonon energy is from the cell's curvature along Q about that minimum, and its Huang–Rhys factor counts the phonons in its relaxation. A barrier on the curves is the least classical energy at which the two states meet, with the carrier at its band's edge. Tunnelling or a crossing off the line can make a real activation energy far lower, and a repulsive centre's field adds to it. Marcus's is (released − λ)²/4λ, for the mean relaxation energy λ, where the two are within twofold. A capture is inverted if it releases more than the final charge's relaxation energy. Light's energies are vertical ones, between the level and that band's edge. They're given where they lie in the gap and both charges keep the carrier on the defect, and don't show that it glows. A width is at half height, for a Gaussian. It takes one vibration along the line for all those in the cell, and so is narrower than they would give wherever soft and stiff ones both take part. A cross-section is for direct capture by many phonons alone, into one final structure, and is the coefficient over √(3kT/m), with the density-of-states mass. It leaves out capture through excited or hydrogen-like states, other vibrations, Auger capture and light, so a real one can be far larger. The carrier is taken to be in its band, though many oxides trap holes by themselves. A host's atom between the sites, with an empty site beside it, has sometimes just swung aside by about 1 Å, with its bonds whole. A small v is a vacancy.", "notes_with_values_in_HSE06_unless_they_name_another_method": ["Some of these results are doubtful; see the notes after them."], "band_gap_eV": {"HSE06": 3.21, "DD-r²SCAN": 3.69, "HISS": 4.06, "r²SCAN": 2.36}, "level_above_valence_band_eV": {"HSE06": 0.39, "DD-r²SCAN": 0.63, "HISS": 0.69, "r²SCAN": 0.21}, "distance_between_the_minima_u½Å": {"HSE06": 1.33, "DD-r²SCAN": 1.69, "HISS": 2.36, "r²SCAN": 0.53}, "longest_move_of_an_atom_Å": {"HSE06": 0.1, "DD-r²SCAN": 0.14, "HISS": 0.22, "r²SCAN": 0.02}, "part_of_each_relaxation_energy_from_ions_beyond_the_cell_eV": 0.14, "states": [{"charge": 0, "net_spin_μB": 1, "structure_in_HSE06": "One In lies on a 4-fold site of Ga, with 4 N at 2.10 to 2.12 Å. One Zn lies on a 4-fold site of Ga, with 4 N at 1.97 to 2.15 Å. Those two atoms are 3.13 Å apart.", "relaxation_is_a_rough_one_from_an_extended_curve_in": "HSE06 and DD-r²SCAN", "relaxation_energy_eV": {"HSE06": 0.29, "DD-r²SCAN": 0.34, "HISS": 0.55, "r²SCAN": 0.18}, "phonon_energy_meV": {"HSE06": 28, "DD-r²SCAN": 27, "HISS": 27, "r²SCAN": 31}, "Huang_Rhys_factor": {"HSE06": 6.7, "DD-r²SCAN": 8.9, "HISS": 17.0, "r²SCAN": 2.6}}, {"charge": -1, "net_spin_μB": 0, "structure_in_HSE06": "One In lies on a 4-fold site of Ga, with 4 N at 2.08 to 2.11 Å. One Zn lies on a 4-fold site of Ga, with 4 N at 2.01 to 2.03 Å. Those two atoms are 3.20 Å apart.", "relaxation_energy_eV": {"HSE06": 0.45, "DD-r²SCAN": 0.61, "HISS": 0.91, "r²SCAN": 0.19}, "phonon_energy_meV": {"HSE06": 39, "DD-r²SCAN": 39, "HISS": 38, "r²SCAN": 38}, "Huang_Rhys_factor": {"HSE06": 9.5, "DD-r²SCAN": 13.0, "HISS": 22.0, "r²SCAN": 2.9}}], "electron_capture": {"reaction": "In_Ga–Zn_Ga(0) + e⁻ → In_Ga–Zn_Ga(-1)", "centre": "neutral", "energy_released_eV": {"HSE06": 2.83, "DD-r²SCAN": 3.06, "HISS": 3.37, "r²SCAN": 2.15}, "barrier_rests_on_an_extended_curve_in": "r²SCAN", "barrier_on_the_curves_eV": {"r²SCAN": "over 2.5"}, "Marcus's_barrier_eV": {"HSE06": "over 2.5", "DD-r²SCAN": "over 2.5", "HISS": 2.39, "r²SCAN": "over 2.5"}, "emitted_light_eV": {"HSE06": 2.37, "DD-r²SCAN": 2.45, "HISS": 2.46, "r²SCAN": 1.96}, "its_width_at_0_K_eV": {"HSE06": 0.4, "DD-r²SCAN": 0.44, "HISS": 0.47, "r²SCAN": 0.29}, "absorbed_light_that_frees_the_carrier_eV": {"HISS": 3.92, "r²SCAN": 2.33}, "doubts_on_the_cross_section": "In HSE06 the capture releases over three times its relaxation energy, where one vibration gives far too little, and other routes usually take over.", "direct_multiphonon_cross_section_at_300_K_cm²": {"HSE06": "under 1e-24", "DD-r²SCAN": "under 1e-24", "HISS": "under 1e-24", "r²SCAN": "under 1e-24"}, "in_HSE06": {"coupling_eV_per_u½Å": 0.0078, "coupling_taken_at": "In_Ga–Zn_Ga(0)", "Sommerfeld_factor_at_300_K": 1.0}}, "hole_capture": {"reaction": "In_Ga–Zn_Ga(-1) + h⁺ → In_Ga–Zn_Ga(0)", "centre": "attractive", "energy_released_eV": {"HSE06": 0.39, "DD-r²SCAN": 0.63, "HISS": 0.69, "r²SCAN": 0.21}, "barrier_rests_on_an_extended_curve_in": "HSE06, DD-r²SCAN, HISS and r²SCAN", "barrier_on_the_curves_eV": {"HSE06": 0.01, "DD-r²SCAN": 0.08, "HISS": 0.0, "r²SCAN": 0.0}, "Marcus's_barrier_eV": {"HSE06": 0.0, "DD-r²SCAN": 0.01, "HISS": 0.0, "r²SCAN": 0.0}, "emitted_light_eV": {"HISS": 0.14}, "absorbed_light_that_frees_the_carrier_eV": {"HSE06": 0.84, "DD-r²SCAN": 1.24, "HISS": 1.6, "r²SCAN": 0.41}, "doubts_on_the_cross_section": "A value over 3.2e-14 cm² passes what s-wave scattering allows at 300 K, so it only shows that the capture is very fast.", "direct_multiphonon_cross_section_at_300_K_cm²": {"HSE06": 3.6e-14, "DD-r²SCAN": 1.4e-14, "HISS": 9.9e-14, "r²SCAN": 9.7e-15}, "its_range_among_the_hybrids_in_decades": 0.8, "in_HSE06": {"coupling_eV_per_u½Å": 0.021, "coupling_taken_at": "In_Ga–Zn_Ga(0)", "Sommerfeld_factor_at_300_K": 12.0, "coefficient_at_300_K_cm³_per_s": 3.6e-07, "cross_section_cm²": {"150 K": 6.9e-14, "450 K": 2.4e-14}, "its_activation_energy_near_300_K_eV": -0.02}}, "agreement_between_methods": {"the_level_lies": {"in the gap's lower half": "HSE06, DD-r²SCAN, HISS and r²SCAN"}, "the_lower_barrier_on_the_curves_is": {"the hole's": "HSE06, DD-r²SCAN, HISS and r²SCAN"}, "the_electron's_capture_is": {"inverted": "HSE06, DD-r²SCAN, HISS and r²SCAN"}, "the_hole's_capture_is": {"inverted": "HSE06, DD-r²SCAN, HISS and r²SCAN"}, "range_of_λ_among_the_hybrids_as_percent_of_its_mean": 69}, "atoms_in_HSE06": {"orbital_that_takes_the_carrier": "By Löwdin's projections at x = 0.5 and one k-point, which can make like atoms differ, it has 33% on N7 (mostly p) and 14% on N1 (mostly p), and 9% on the half of the atoms that is furthest from the defect.", "bonds_and_near_distances_that_change_most_Å_from_0_to_-1": ["N7–Zn1 2.152 → 2.021", "N7–Ga1 1.951 → 1.902", "N7–Ga2 1.951 → 1.903", "N2–Zn1 1.981 → 2.027", "N3–Zn1 1.982 → 2.027", "N1–In1 2.119 → 2.077"], "columns": "atom | place at x = 0, in Å from the defect's middle | move to x = 1, in Å | moments at x = 0 and 1, in μB | Bader charges likewise", "nearest_atoms": ["In1 | 0.81 -0.47 -1.26 | 0.00 0.00 0.00 | 0.01 0.00 | 1.58 1.58", "Zn1 | -0.81 0.47 1.26 | 0.01 -0.01 0.10 | 0.07 0.00 | 1.13 1.12", "N1 | 0.87 -0.50 0.86 | 0.02 -0.01 -0.05 | 0.12 0.00 | -1.59 -1.65", "N2 | -2.43 -0.51 0.67 | 0.00 0.00 -0.02 | 0.03 0.00 | -1.66 -1.67", "N3 | -0.78 2.36 0.67 | 0.00 0.00 -0.02 | 0.03 0.00 | -1.66 -1.67", "N4 | -0.91 0.52 -1.96 | 0.00 0.00 -0.02 | 0.00 0.00 | -1.66 -1.67", "N5 | 2.53 0.52 -1.96 | 0.01 0.00 -0.01 | 0.01 0.00 | -1.66 -1.67", "N6 | 0.82 -2.45 -1.96 | 0.00 -0.01 -0.01 | 0.01 0.00 | -1.66 -1.67", "N7 | -0.76 0.44 3.41 | -0.02 0.01 -0.04 | 0.45 0.00 | -1.41 -1.68", "Ga1 | -2.40 -0.50 3.90 | 0.04 0.03 0.01 | 0.01 0.00 | 1.69 1.69", "Ga2 | -0.77 2.33 3.90 | -0.01 -0.05 0.01 | 0.01 0.00 | 1.69 1.69", "Ga3 | 0.86 -0.50 3.91 | -0.06 0.03 -0.01 | 0.01 0.00 | 1.70 1.69"]}, "curves_in_HSE06": {"columns": "x | Q in u½Å | the cell's energy in eV above its own minimum, of In_Ga–Zn_Ga(0) | of In_Ga–Zn_Ga(-1). Brackets mark a point that the curve leaves out, as one charge's electrons are changing their state there or before it, and a dash one that wasn't obtained.", "points": ["-3.64 | -4.85 | 2.592 | 5.565", "-2.68 | -3.57 | 1.398 | 3.669", "-1.79 | -2.39 | 0.611 | 2.204", "-0.96 | -1.28 | 0.169 | 1.134", "0.00 | 0.00 | 0.000 | 0.310", "0.25 | 0.33 | 0.010 | 0.177", "0.50 | 0.67 | 0.037 | 0.080", "0.75 | 1.00 | 0.077 | 0.020", "1.00 | 1.33 | (0.127) | 0.000", "1.66 | 2.21 | (0.319) | 0.149", "2.31 | 3.08 | – | 0.617", "2.95 | 3.93 | – | 1.421", "3.58 | 4.77 | – | 2.628"]}, "host_crystal": {"primitive_cell_Å": ["3.1839 0.0000 0.0000", "-1.5920 2.7574 0.0000", "0.0000 0.0000 5.1846"], "supercell_matrix": [[3, -1, 1], [-2, -3, 2], [1, -2, -2]], "nearest_image_Å": 12.6, "means_over_directions_in_r²SCAN": {"optical_permittivity": 5.43, "static_permittivity": 9.95, "mean_longitudinal_optical_phonon_meV": 91}, "masses_of_one_band_and_valley_in_HSE06": {"electron": {"density_of_states": 0.2, "harmonic_mean": 0.2}, "hole": {"density_of_states": 1.4, "harmonic_mean": 0.51}}}, "notes_on_the_results": {"notes_with_values_in_HSE06_unless_they_name_another_method": ["In HISS the carrier changes its orbital on the defect between the minima. The curves keep to one orbital, so barriers beyond that change are less sure."]}, "run_times": ["HSE06 relaxation and search for lower electronic states in our DFT code, 3 runs (156 atoms): 19 to 26 s each on one H100.", "HSE06 in our DFT code: both charges' relaxations, the points of both curves, and the searches for lower electronic states (156 atoms): 187 s on one H100.", "HSE06 relaxation of the perfect supercell, and band edges in the primitive cell, in our DFT code (156 atoms): 19 s on one H200.", "HSE06 electron–phonon couplings with the band edges in our DFT code (156 atoms): 124 s on one H100.", "DD-r²SCAN in our DFT code: both charges' relaxations, the points of both curves, and the searches for lower electronic states (156 atoms): 206 s on one H100.", "DD-r²SCAN relaxation of the perfect supercell, and band edges in the primitive cell, in our DFT code (156 atoms): 17 s on one H200.", "HISS in our DFT code: both charges' relaxations, the points of both curves, and the searches for lower electronic states (156 atoms): 223 s on one H100.", "HISS relaxation of the perfect supercell, and band edges in the primitive cell, in our DFT code (156 atoms): 28 s on one H200.", "r²SCAN in our DFT code: both charges' relaxations, the points of both curves, and the searches for lower electronic states (156 atoms): 724 s on 32 vCPUs (AMD EPYC 9755).", "r²SCAN relaxation of the perfect supercell, and band edges in the primitive cell, in our DFT code (156 atoms): 12 s on one H200."]}